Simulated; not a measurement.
{"compound": "Mo2Cl10", "formula": "Cl10Mo2", "g_per_mol": 546.4, "ligands_with_charges_guessed_from_their_bond_lengths": {"Cl": "[Cl-], bound 8 by 1 Cl, 2 by 1 Cl to 2 metal atoms"}, "crystal": "The start is a measured structure (at 293 K, Beck and Wolf, 1997, doi:10.1107/S0108768197008331; COD 2101943). As it's used here, it's in Pnma and is made of molecules, with 4 Cl10Mo2 in a primitive cell.", "method": "Plane-wave PAW DFT in VASP 6.6.1, at 520 eV, without spin–orbit coupling. rev-vdW-DF2 relaxed the crystal, with its cell and in its starting symmetry unless a mode at Γ proved clearly unstable, and the free molecule. r²SCAN-D4, r²SCAN+rVV10 and, in all but the dearest crystals, PBE0-D4 are single points on those structures. The compound is taken to stay this crystal and to evaporate whole: melting, other crystal forms, the loss of a ligand and decomposition weren't calculated, so a value doesn't show that it can be sublimed. Each molecule is in a cube that keeps it over 9 Å from its images, with a dipole correction. The crystal's k-mesh is 3×2×1 for its energies, in a primitive cell of 6.0×11.3×17.6 Å. PBE0's exact exchange is cut off at 7 Å in both phases. No other size of molecule was tried in the vapour. Every method shares rev-vdW-DF2's harmonic vibrations. The crystal has no thermal expansion or disorder, which overstates the entropy of sublimation and the pressure. The gas is ideal, with one conformer and any mirror image. Above its melting point the real pressure is the liquid's, which is lower. The vibrations come from finite differences, of 0.015 Å in the gas and 0.015 Å in the crystal, in a cell of 96 atoms at one k-point, with Phonopy and no dipole–dipole correction. Imaginary modes count as real, and none as under 8 cm⁻¹.", "known_errors": ["In a check against measurements, rev-vdW-DF2 met our marks for enthalpies and temperatures, but missed our mark for changes between like compounds. They're mostly halides, carbonyls, cyclopentadienyls and β-diketonates, with no amide or alkoxide. Some vibrations, single points and gases' shapes were redone after its first scores.", "On 69 measured crystals the enthalpy's mean error was 13% in rev-vdW-DF2, 13% in r²SCAN-D4, 19% in r²SCAN+rVV10 and 11% in PBE0-D4, with biases of +8%, +3%, +17% and +3%. Part of that is the measurements', as two of one compound differ by 13% on average, in the 39 that have several. In rev-vdW-DF2 the change between 92 like pairs was off by 14 kJ/mol (81% of its mean size), with the right sign in 40 of the 53 changes of 10 kJ/mol or more.", "On 29, the kelvins at which a measured pressure is reached were off by 8%, 12%, 8% and 12%, in that order of methods, and the pressures by a mean 1.0, 1.6, 1.0 and 1.7 powers of ten. For the 16 metal-organics, hypothetical packings included, log10 of the calculated pressure over the measured one averaged +1.2, +1.9, +0.1 and +2.4, and 9 M(acac)3's entropies of sublimation were 12 to 20% too high, which r²SCAN+rVV10's high enthalpies offset.", "Hypothetical packings were off by 24% in 25 enthalpies and 15% in 6 temperatures, in rev-vdW-DF2. The worst temperature, ZrBr4's, was off by -44%.", "A second DFT program, our DFT code, repeated 44 early crystals' static energies on the same structures. It differed by a mean 1.5% in r²SCAN+rVV10, but was always lower in rev-vdW-DF2: by 4 to 7% for compounds with carbon, and by up to 18% for halides.", "In small crystals, 680 eV (six tested) or finer grids (five) moved the static energies by 0.6% at most. Another 3 Å on the least vacuum and the mesh's least repeat (eleven) moved them by up to 0.3%, or 2% in SbI3. A larger cell for the vibrations moved six crystals' entropies by up to 1.6%, and their lowest optical modes by up to 7%, but in 39 whose first cell had forces of over 0.04 eV/Å it moved the entropy by up to 6%, and in 17 of those a low mode by 10 to 58%. ", "For a random 30 early molecules of over 35 atoms, a longer search of the gas's shapes, from another seed, gained at most 0.6 kJ/mol (0.3% of the static energy). "], "spin": {"net_unpaired_electrons": "2", "about": "The lowest that was found in r²SCAN, for the molecule in its starting shape. It's held in both phases, with the crystal's molecules parallel. The others may differ in a metal's own spin, and so needn't be a ladder of couplings. The monomer's spin was chosen separately.", "others_in_kJ_per_mol_above_it": {"0 (opposed spins)": 0, "0": 72, "4": 174, "6": 347}}, "sublimation": [{"change": "Mo2Cl10, crystal → Mo2Cl10, gas", "static_energy_kJ_per_mol": {"rev-vdW-DF2": 139.8, "r²SCAN-D4": 110.9, "r²SCAN+rVV10": 132.2, "PBE0-D4": 119.0, "range": "28.9 kJ/mol, 23% of their mean size"}, "enthalpy_at_298_K_kJ_per_mol": {"rev-vdW-DF2": 135.0, "r²SCAN-D4": 106.1, "r²SCAN+rVV10": 127.4, "PBE0-D4": 114.2, "range": "28.9 kJ/mol, 24% of their mean size"}, "entropy_at_298_K_and_1_bar_J_per_mol_K": 206, "zero_point_change_kJ_per_mol": -1.9}, {"change": "1/2 Mo2Cl10, crystal → MoCl5 (the monomer), gas", "static_energy_kJ_per_mol": {"rev-vdW-DF2": 99.9, "r²SCAN-D4": 83.0, "r²SCAN+rVV10": 97.8, "PBE0-D4": 85.7, "range": "16.9 kJ/mol, 18% of their mean size"}, "enthalpy_at_298_K_kJ_per_mol": {"rev-vdW-DF2": 95.1, "r²SCAN-D4": 78.2, "r²SCAN+rVV10": 93.0, "PBE0-D4": 80.9, "range": "16.9 kJ/mol, 19% of their mean size"}, "entropy_at_298_K_and_1_bar_J_per_mol_K": 193, "zero_point_change_kJ_per_mol": -2.5}], "vapour_pressure_over_the_crystal": {"°C": [25, 50, 100, 150], "log10_Pa": {"r²SCAN-D4": [1.4, 2.4, 4.1, 5.4], "r²SCAN+rVV10": [-1.2, 0.0, 2.0, 3.5], "PBE0-D4": [0.9, 2.0, 3.7, 5.0]}, "K_at_which_it_is_133_Pa_(1_Torr)": {"rev-vdW-DF2": 384, "r²SCAN-D4": 315, "r²SCAN+rVV10": 376, "PBE0-D4": 326, "range": "69 K, 20% of their mean size"}, "share_of_the_molecules_there": {"Mo2Cl10": {"rev-vdW-DF2": 1.9e-05, "r²SCAN-D4": 0.00012, "r²SCAN+rVV10": 8.1e-05, "PBE0-D4": 2.3e-05}, "MoCl5 (the monomer)": {"rev-vdW-DF2": 1.0, "r²SCAN-D4": 1.0, "r²SCAN+rVV10": 1.0, "PBE0-D4": 1.0}}}, "parts_of_the_first_static_energy_kJ_per_mol": {"parting_the_rigid_molecules_in_rev-vdW-DF2": 142.0, "their_relaxing_in_the_gas_in_rev-vdW-DF2": -2.2, "the_D4_term_of_r²SCAN-D4": 73.1, "the_D4_term_of_PBE0-D4": 146.9}, "in_rev-vdW-DF2": {"mean_bonds_Å": {"measured": {"Mo–Cl": 2.364}, "relaxed_crystal": {"Mo–Cl": 2.353}, "gas": {"Mo–Cl": 2.356}}, "crystal": {"density_g_per_cm3": 3.027, "short_contacts_between_molecules_Å": {"Cl···Cl": 3.51, "Mo···Cl": 4.26}, "lowest_optical_modes_at_Γ_cm-1": "23 27 28 29 32 33 34 35 36 42 46 47", "space_group": "Pnma", "hall_symbol": "-P 2ac 2n", "cell_Å_and_degrees": [11.345, 17.553, 6.021, 90.0, 90.0, 90.0], "fractional_sites": "Mo 0.1239 0.3595 0.0875; Cl 0.2408 0.3469 0.3927; Cl 0.0022 0.4440 0.2541; Cl 0.0055 0.3464 0.7835; Cl 0.2450 0.4441 0.9205; Cl 0.0081 0.2500 0.2469; Cl 0.2408 0.2500 0.9288"}, "gas": {"Mo2Cl10": {"search": "The learned potential OrbMol-v2 relaxed 8 shaken starts, with any groups turned, and no other isomer tried. DFT relaxed the shape that it has in the crystal's start, and the potential's lowest. They ended within 0.3 kJ/mol.", "ligand_atoms_at_bonding_distance": "Mo has 6 Cl (×2)", "dipole_D": 0.0, "symmetry_within_0.3_Å": {"symmetry_number": 4}, "lowest_modes_cm-1": "39 48 55 65 77 93 107 113 121 127 136 136", "structure_Å": "Mo 1.534 -0.654 0.926; Mo -1.534 0.654 -0.926; Cl -0.011 -1.609 2.289; Cl 2.765 0.193 2.631; Cl 2.671 0.475 -0.683; Cl 2.760 -2.548 0.704; Cl -2.671 -0.475 0.683; Cl -2.760 2.548 -0.704; Cl 0.011 1.609 -2.289; Cl -2.765 -0.193 -2.631; Cl 0.003 1.360 0.956; Cl -0.003 -1.360 -0.956"}, "MoCl5 (the monomer)": {"search": "The learned potential OrbMol-v2 relaxed 32 shaken starts, with its groups turned and its ligands swung about the metal. DFT relaxed the shape that it has in the crystal's start, and the potential's lowest. They ended within 0.3 kJ/mol.", "net_unpaired_electrons": 1, "ligand_atoms_at_bonding_distance": "Mo has 5 Cl", "dipole_D_in_r²SCAN": 0.64, "symmetry_within_0.3_Å": {"symmetry_number": 6}, "lowest_modes_cm-1": "50 58 120 139 169 171 176 312 375 381 402 429", "structure_Å": "Mo -0.012 0.030 0.006; Cl -0.816 2.065 0.428; Cl 1.619 -0.869 1.255; Cl -0.796 -1.213 -1.687; Cl -1.572 -0.950 1.401; Cl 1.597 0.887 -1.414"}}}, "doubts": ["Some of these results are doubtful; see the notes after them."], "notes_on_the_results": {"doubts": ["One k-point may be too few for the crystal's vibrations (its gap is 0.0 eV, and their cell has forces of up to 0.04 eV/Å), so the entropy and its lowest modes are less sure.", "The crystal has partly filled levels in rev-vdW-DF2, so its electronic state is unsure."]}, "run_times": ["r²SCAN single point on a molecule, to choose its spin, in VASP, 7 runs (6 to 12 atoms): 61 to 280 s each on 16 vCPUs (AMD EPYC).", "rev-vdW-DF2 relaxation of a crystal and its cell in VASP (48 atoms): 3,015 s on 16 vCPUs (AMD EPYC).", "rev-vdW-DF2 force constants of a crystal by finite differences in VASP, 2 runs (96 atoms): 7,946 to 10,432 s each on 16 vCPUs (AMD EPYC, Intel Xeon).", "phonons and free energies from the force constants, in Phonopy (48 atoms): 3 s on 4 vCPUs (AMD EPYC).", "single points on a crystal, up to r²SCAN+rVV10, in VASP (48 atoms): 935 s on 16 vCPUs (AMD EPYC).", "single points on a crystal, up to PBE0, in VASP (48 atoms): 9,657 s on 32 vCPUs (AMD EPYC).", "rev-vdW-DF2 single point on a molecule in its crystal's shape, in VASP (12 atoms): 127 s on 16 vCPUs (AMD EPYC).", "a search of a molecule's shapes, with the learned potential OrbMol-v2, 2 runs (6 to 12 atoms): 21 s each on 8 vCPUs (Intel Xeon).", "rev-vdW-DF2 relaxation of a molecule in VASP, 4 runs (6 to 12 atoms): 895 to 1,457 s each on 16 vCPUs (AMD EPYC).", "rev-vdW-DF2 force constants of a molecule by finite differences in VASP, 2 runs (6 to 12 atoms): 1,061 to 1,273 s each on 16 vCPUs (AMD EPYC, Intel Xeon).", "single points on a molecule, up to r²SCAN+rVV10, in VASP, 2 runs (6 to 12 atoms): 581 to 1,093 s each on 16 vCPUs (AMD EPYC).", "single points on a molecule, up to PBE0, in VASP, 2 runs (6 to 12 atoms): 349 to 692 s each on 16 vCPUs (AMD EPYC)."]}